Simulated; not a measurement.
{"material": "amorphous Sb₄₃Ge₁₄Se₂₆Te₁₇", "family": "selector and phase-change alloys", "design": {"base": "Sb", "second": "Se", "second_percent": 26, "third": "Te", "third_percent": 17, "fourth": "Ge", "fourth_percent": 14}, "nominal_atomic_percent": {"Ge": 14.0, "Sb": 43.0, "Se": 26.0, "Te": 17.0}, "method": "One cell of this glass, which learned potentials quenched from the melt and DFT then relaxed. One cell's values scatter about the glass's. The melts were cooled under a load, which was chosen to bring six trial glasses near their measured densities. So fast a quench leaves more disorder than a real glass has, and the composition may really crystallise or unmix. VASP then calculated the cells in r²SCAN+rVV10 at one k-point, without spin. A cell counts as relaxed if no force is over 0.15 eV/Å. A learned potential proposes how the ions follow a strain or a field, and directions in which it slides are pinned. That can leave one cell's modulus a fifth too high. The moduli are Voigt's averages, an upper bound. Neighbours are counted within 0.4 Å of the sum of their covalent radii but not across four-membered rings, and their means are over the atoms. The mean bond length averages each kind of bond's median. The formation energy is from the elements' crystals and molecules, whose runs had their own cutoff and k-meshes, with no correction. The electrons' responses are plain r²SCAN's. The spectrum is of independent electrons on a finer mesh, with the empty bands raised by HSE06's shift. Tauc's line is fitted where α is 100,000 to 400,000 per cm. The index is at 1550 nm, from that spectrum alone. The index leaves out the defects' absorption, below the Tauc gap or under 0.25 eV in r²SCAN. A nearly gapless cell's index can be a fifth from the others'.", "check_against_measurements": {"summary": "Against measurements on chalcogenide films and glasses, this method's mean error, and its root-mean-square error in a change, were: density 3% low and 4% (32 cases, and 1 with no value); Young's modulus 14% low and 20% (32 cases); index 7% high and 11% (18 cases); dielectric constant κ 4% high and 24% (8 cases, and 2 with no value); Tauc gap 22% low and 29% (27 cases). Over amorphous materials of all sorts, they were 1% high and 2% for 50 bond lengths, and 1% high and 13% for 53 coordination numbers. Between like materials the Tauc gap did no better than predicting no change. There were too few cases to judge dielectric constant κ. No formation energy or thermal conductivity was compared.", "properties": {"density": {"bar": "met", "least_change_taken_as_resolved": "10%"}, "Young's modulus": {"bar": "missed, with an error in a change of 20%, against a bar of 13% and 44% for predicting no change", "least_change_taken_as_resolved": "22%"}, "refractive index": {"bar": "missed, with an error in a change of 11%, against a bar of 3.5% and 22% for predicting no change", "least_change_taken_as_resolved": "13%"}, "mean bond length": {"bar": "missed, with an error in a change of 2.7% among films, against a bar of 2% and 22% for predicting no change", "least_change_taken_as_resolved": "4%"}, "mean coordination number": {"bar": "missed, with an error in a change of 13% (15% among films), against a bar of 10% and 69% for predicting no change", "least_change_taken_as_resolved": "17%"}}, "failed": {"Tauc gap, between like materials": "an error in a change of 29%, against a bar of 9% and 24% for predicting no change"}}, "atoms_in_the_cell": {"Ge": 14, "Sb": 44, "Se": 26, "Te": 17}, "density_g_per_cm3": 5.645, "youngs_modulus_gpa": 27.094, "mean_coordination": 2.851, "mean_bond_length_angstrom": 2.738, "formation_energy_ev_per_atom": -0.024, "bulk_modulus_gpa": 21.755, "shear_modulus_gpa": 10.482, "failures": [], "structure_from_the_learned_potential": {"cubic_cell_side_angstrom": 14.536, "positions_angstrom": {"Ge": [[13.762, 9.942, 8.595], [3.032, 2.732, 9.786], [14.068, 4.599, 10.361], [9.662, 10.381, 2.189], [5.872, 11.191, 2.122], [12.134, 12.81, 0.946], [5.774, 2.437, 7.339], [12.484, 7.939, 14.179], [12.383, 11.228, 11.906], [12.313, 0.387, 2.182], [6.322, 2.942, 11.886], [3.31, 0.306, 6.591], [1.574, 9.085, 8.264], [12.201, 4.265, 0.965]], "Sb": [[2.372, 6.921, 6.803], [6.262, 1.331, 3.191], [3.313, 11.577, 14.202], [4.885, 6.117, 0.327], [2.853, 13.61, 4.225], [11.579, 2.737, 13.295], [5.696, 8.144, 8.94], [0.003, 3.086, 4.21], [9.148, 4.177, 3.235], [2.506, 4.4, 0.476], [12.573, 6.56, 6.525], [6.321, 8.642, 6.214], [3.675, 8.915, 5.08], [9.162, 4.281, 13.058], [7.072, 13.044, 12.414], [0.091, 6.958, 2.752], [10.816, 7.366, 12.167], [11.604, 13.652, 8.567], [6.521, 3.965, 2.043], [7.854, 10.558, 11.096], [3.423, 1.878, 3.51], [7.612, 11.165, 6.676], [8.049, 6.485, 4.778], [8.156, 5.044, 7.272], [12.138, 7.928, 9.367], [5.503, 5.137, 4.466], [11.732, 8.6, 2.193], [13.548, 1.771, 7.347], [8.338, 6.995, 9.388], [2.748, 6.583, 11.337], [7.556, 8.116, 14.247], [3.282, 12.669, 10.001], [5.807, 14.023, 9.971], [13.687, 10.744, 1.798], [9.295, 0.398, 12.082], [9.445, 12.815, 1.047], [0.383, 11.098, 5.013], [11.041, 2.424, 5.911], [2.15, 4.929, 3.335], [12.576, 5.126, 3.719], [9.79, 9.087, 8.054], [9.198, 13.602, 3.9], [1.17, 0.434, 14.116], [5.644, 13.238, 0.382]], "Se": [[14.15, 1.931, 1.842], [9.965, 12.894, 10.44], [14.014, 11.762, 10.124], [11.777, 14.386, 4.423], [4.362, 5.981, 8.453], [3.742, 10.23, 2.009], [7.497, 2.301, 13.906], [12.522, 1.228, 9.716], [3.473, 2.699, 6.246], [12.928, 11.076, 6.636], [1.636, 12.972, 1.193], [5.616, 14.453, 7.103], [9.847, 11.124, 4.527], [0.079, 8.057, 5.3], [10.671, 4.546, 7.582], [0.226, 6.875, 10.448], [6.138, 11.418, 9.01], [4.419, 1.531, 11.595], [0.326, 13.756, 4.734], [7.242, 2.505, 5.312], [4.465, 7.132, 3.095], [2.022, 13.241, 12.254], [11.845, 4.606, 11.133], [14.421, 4.146, 7.994], [10.62, 8.126, 5.753], [7.46, 9.225, 2.208]], "Te": [[5.669, 9.392, 12.575], [14.218, 9.886, 13.617], [14.053, 5.84, 14.392], [2.733, 9.344, 10.588], [5.834, 5.503, 12.078], [2.671, 7.752, 13.994], [8.192, 2.299, 10.157], [12.774, 13.626, 13.118], [9.855, 5.789, 0.923], [9.452, 0.487, 7.256], [6.128, 12.46, 4.417], [10.189, 1.56, 1.242], [1.873, 0.343, 8.833], [9.747, 9.844, 13.36], [2.574, 11.197, 6.988], [1.174, 3.146, 11.745], [3.649, 1.73, 0.529]]}}, "structure_relaxed_by_dft": {"cubic_cell_side_angstrom": 14.608, "positions_angstrom": {"Ge": [[14.011, 10.03, 8.77], [2.888, 2.752, 9.956], [14.18, 4.518, 10.463], [9.603, 10.442, 2.092], [5.731, 11.041, 2.11], [12.14, 12.883, 0.891], [5.944, 2.425, 7.41], [12.468, 7.929, 14.301], [12.592, 11.187, 11.999], [12.337, 0.392, 2.125], [6.347, 3.052, 11.728], [3.328, 0.438, 6.645], [1.711, 9.077, 8.36], [12.146, 4.105, 0.913]], "Sb": [[2.473, 6.917, 6.881], [6.182, 1.311, 3.268], [3.202, 11.818, 14.193], [5.017, 6.111, 0.369], [2.783, 13.912, 4.246], [11.688, 2.697, 13.141], [5.884, 8.132, 9.035], [14.489, 3.368, 4.454], [9.234, 4.061, 3.165], [2.538, 4.523, 0.505], [12.798, 6.655, 6.452], [6.497, 8.582, 6.28], [3.854, 8.933, 5.2], [9.261, 4.19, 12.873], [6.874, 13.241, 12.502], [0.119, 7.126, 2.712], [10.861, 7.604, 12.15], [11.466, 13.646, 8.597], [6.607, 3.886, 2.01], [7.733, 10.742, 11.321], [3.376, 2.082, 3.54], [7.65, 11.184, 6.642], [8.307, 6.47, 4.555], [8.339, 5.115, 7.15], [12.275, 8.057, 9.529], [5.664, 5.235, 4.387], [11.639, 8.621, 2.205], [13.623, 1.735, 7.371], [8.537, 6.943, 9.34], [2.851, 6.508, 11.378], [7.561, 8.086, 14.314], [3.263, 12.701, 10.12], [5.807, 13.985, 9.806], [13.586, 10.823, 1.878], [9.264, 0.393, 12.125], [9.436, 13.003, 0.993], [0.552, 11.17, 5.112], [11.126, 2.424, 5.892], [2.115, 5.071, 3.423], [12.613, 5.424, 3.756], [9.988, 9.199, 8.189], [9.206, 13.651, 3.872], [0.79, 0.449, 14.332], [5.605, 13.247, 0.524]], "Se": [[14.22, 1.883, 2.096], [9.757, 12.964, 10.425], [14.292, 11.81, 10.325], [11.722, 14.38, 4.344], [4.501, 6.0, 8.487], [3.548, 10.234, 1.943], [7.519, 2.372, 13.776], [12.514, 1.104, 9.723], [3.59, 2.83, 6.436], [13.211, 11.226, 6.824], [1.441, 13.024, 1.208], [5.646, 14.508, 7.03], [9.798, 11.142, 4.471], [0.208, 8.167, 5.316], [10.835, 4.542, 7.539], [0.328, 6.792, 10.553], [6.157, 11.398, 9.011], [4.494, 1.579, 11.597], [0.3, 13.839, 4.89], [7.268, 2.58, 5.305], [4.457, 7.163, 2.993], [2.518, 13.823, 12.397], [11.941, 4.687, 11.211], [14.458, 4.109, 8.099], [10.813, 8.266, 5.886], [7.411, 9.172, 2.194]], "Te": [[5.598, 9.483, 12.845], [14.291, 9.884, 13.896], [14.006, 5.824, 14.521], [2.857, 9.29, 10.706], [5.997, 5.623, 12.05], [2.7, 7.623, 14.083], [8.425, 2.467, 10.193], [12.832, 13.648, 13.106], [9.789, 5.674, 0.838], [9.464, 0.499, 7.175], [5.916, 12.184, 4.472], [10.172, 1.429, 1.07], [1.886, 0.31, 8.885], [9.778, 9.974, 13.452], [2.795, 11.144, 7.019], [0.955, 2.861, 11.879], [3.414, 1.745, 0.644]]}}, "run_times": ["melt and quench on a learned NEP in LAMMPS, and an anneal on PET-MAD-S 1.6, 6 runs (99 to 101 atoms): 744 to 1,174 s each on 4 vCPUs (AMD EPYC, Intel Xeon).", "r²SCAN+rVV10 relaxation in VASP, 6 runs (99 to 101 atoms): 476 to 1,038 s each on 16 vCPUs (AMD EPYC, Intel Xeon).", "r²SCAN response to a field in VASP, with no result, 2 runs: 111 to 9,824 s each on 16 vCPUs (AMD EPYC).", "r²SCAN+rVV10 elastic constants in VASP, 6 runs (99 to 101 atoms): 654 to 1,407 s each on 16 vCPUs (AMD EPYC, Intel Xeon).", "HSE06 levels in VASP, 4 runs (99 to 101 atoms): 192 to 245 s each on 16 vCPUs (AMD EPYC, Intel Xeon).", "r²SCAN optical spectrum in VASP, 4 runs (99 to 101 atoms): 378 to 832 s each on 16 vCPUs (AMD EPYC, Intel Xeon).", "r²SCAN response to a field in VASP, 2 runs (101 atoms): 2,712 to 3,123 s each on 16 vCPUs (AMD EPYC, Intel Xeon).", "r²SCAN+rVV10 force constants in VASP, 2 runs (101 atoms): 638 to 732 s each on 16 vCPUs (AMD EPYC, Intel Xeon)."]}